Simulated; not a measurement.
{"formula": "AgIrTe4", "space_group": "P2/m", "property": "plasma frequency and Fermi velocity", "method": {"name": "r²SCAN+rVV10", "program": "The DFT code and BoltzTraP2 26.3.1", "known_error": "In our tests on 28 metals, its plasma frequencies missed the measured ones by 13% in the median and were mostly too high, most of all in the magnets Fe and FeSn, at 1.7 and 2.6 times the measured."}, "notes": ["BoltzTraP2 interpolated the bands from 927 irreducible k-points. The sums over the Fermi surface are at 300 K, without spin–orbit coupling. The plasma frequency is Drude's, unscreened. All electrons are taken to have one mean free path λ, which isn't calculated. Correlations that make electrons heavier are left out."], "structure": {"cell": {"a": 5.256, "b": 4.063, "c": 7.424, "beta": 91.71}, "sites": [["Ag", "1a", 0, 0, 0], ["Ir", "1f", 0, 0.5, 0.5], ["Te", "2m", 0.2794, 0, 0.3806], ["Te", "2n", 0.2357, 0.5, 0.8207]], "relaxed_in": "r²SCAN+rVV10", "starting_structure": "a calculated one from the Alexandria database"}, "values": {"plasma_frequency_eV": 2.39, "rms_fermi_velocity_1e5_m_per_s": 4.65, "resistivity_times_mean_free_path_1e-16_ohm_m2": 42.2, "lowest_plasma_frequency_eV": 1.4, "highest_plasma_frequency_eV": 2.89, "resistivity_times_mean_free_path_along_best_axis_1e-16_ohm_m2": 31.5, "resistivity_times_mean_free_path_along_worst_axis_1e-16_ohm_m2": 98.1}, "ground_state": {"method": "r²SCAN+rVV10", "program": "dft", "energy_above_hull_meV_per_atom": 29, "magnetic_order": "none"}, "notes_on_the_results": {"notes": ["The plasma frequency is 2.89 eV along b, 2.62 at 7° from [10−1] and 1.40 at 12° from [101], with a root mean square of 2.39. On their own k-mesh, these sums have 0.27 states per eV and atom at the Fermi level.", "The resistivity times λ is 31.5 × 10⁻¹⁶ Ω m² along b, 34.2 at 7° from [10−1] and 98.1 at 12° from [101], with a harmonic mean of 42.2."]}, "run_times": {"this_property": ["r²SCAN+rVV10 single point with band energies, 5 runs (6 atoms, 280 k-points): from 11 s (bands at 140 k-points) to 19 s (bands at 927 k-points) on 16 vCPUs (AMD EPYC), summing to 76 s.", "BoltzTraP2, band interpolation and Boltzmann transport, 3 runs (6 atoms): from 3 s (3 bands, 140 irreducible k-points) to 7 s (3 bands, 927 irreducible k-points) on 4 vCPUs (AMD EPYC), summing to 14 s.", "Together these used 21 vCPU-minutes."]}}